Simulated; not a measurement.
{"series": "The intrinsic stacking fault on (1 1 1) in fcc Ni, by biaxial strain", "what_changes": "the biaxial strain", "about": "These values are gathered from the members' own records, and the series may have further members that aren't given here. A pair of members is compared in the methods that have both. The methods disagree on it if two put it in opposite orders, each by more than any stated margin, and it's otherwise too close to tell if one is within that margin. Signs are counted likewise. A percentage is null where the mean size is within the margin. Agreement between methods doesn't show that they're right.", "quantities": [{"quantity": "the fault's energy, in mJ/m²", "methods_and_checks": [{"for": ["−2% of biaxial strain", "+2% of biaxial strain"], "about": "The strain lies in the fault's plane, and the crystal is free along the normal. Against measured intrinsic faults in eight fcc metals, three of them from compilations, the median error was 7% (11 mJ/m²) in r²SCAN, 9% in PBEsol and 21% in RPBE. Other stackings weren't checked, nor any hcp metal but Co. The effect of strain or of carriers hasn't been checked against measurements."}, {"for": ["none"], "about": "Against measured intrinsic faults in eight fcc metals, three of them from compilations, the median error was 7% (11 mJ/m²) in r²SCAN, 9% in PBEsol and 21% in RPBE. Other stackings weren't checked, nor any hcp metal but Co."}], "members": [{"member": "−2% of biaxial strain"}, {"member": "none"}, {"member": "+2% of biaxial strain"}]}]}